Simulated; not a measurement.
{"formula": "Pt2Si", "space_group": "I4/mmm", "property": "optical response and colour of a metal", "method": {"name": "r²SCAN", "program": "dft", "known_error": "In our tests on 21 metals, its reflectance near 633 nm missed the measured one by 4 percentage points in the median, but by 19 to 28 in copper, TiN and AuAl₂, and in an earlier test by 38 in VN."}, "notes": ["The spectrum is that of independent particles, without local fields or spin–orbit coupling. The free electrons' damping isn't calculated, but taken as 0.1 eV. The transitions between bands are smeared by 0.1 eV, and their lifetimes, which would smooth peaks and dips, are left out.", "A reflectance is a flat surface's at normal incidence, and the colour is that of its mirror reflection in daylight. They and ε are means over polarisations. The film is free-standing and has that mean ε, and the sunlight is AM1.5G. The sphere is far smaller than the wavelength, and a value for a range is a mean over photon energy.", "The lowest plasmon is taken as the first energy at which ε₁ rises through zero with an ε₂ under 2, or under 5 if that zero is sharp. The strongest peak of energy loss can lie far higher. Over 8 eV ε₁ often grazes zero, so the plasmon can be many eV wide, and another zero could have counted. Its energy hasn't been tested against measurement."], "structure": {"cell": {"a": 3.945, "c": 5.952}, "sites": [["Pt", "4d", 0, 0.5, 0.25], ["Si", "2a", 0, 0, 0]], "relaxed_in": "r²SCAN", "starting_structure": "a measured one from the Crystallography Open Database"}, "values": {"unscreened_plasma_energy_of_free_electrons_eV": 7.42, "least_unscreened_plasma_energy_over_polarisations_eV": 6.19, "polarisation_of_plasmon_and_onset": "along c", "lowest_plasmon_eV": 22.34, "interband_onset_eV": null, "reflectance_percent": {"450 nm": 58, "550 nm": 61, "633 nm": 64, "650 nm": 64}, "permittivity_at_633_nm": {"ε1": -6.5, "ε2": 18}, "interband_ε2": {"0.5 eV": 10, "0.75 eV": 10, "1 eV": 16, "1.25 eV": 19, "1.5 eV": 18, "2 eV": 17, "3 eV": 9.3, "5 eV": 8.3}, "plasmonic_quality_−ε1/ε2_at_633_nm": 0.36, "colour_CIELAB": {"L*": 82, "a*": 1, "b*": 3, "C*": 4}, "sunlight_absorbed_by_an_opaque_piece_percent": 33, "daylight_through_a_10_nm_film_percent": 27, "width_of_hyperbolic_range_eV": 0.0, "absorption_of_a_small_sphere_in_water_um2_per_um3": {"400 to 700 nm": 20, "700 to 1350 nm": 4.4}, "mean_interband_ε2_from_800_to_2500_nm": 15}, "ground_state": {"method": "r²SCAN", "program": "dft", "energy_above_hull_meV_per_atom": 0, "magnetic_order": "none"}, "notes_on_the_results": {"notes": ["The free electrons' plasma energy is 7.42 eV (6.2 across c and 9.4 along c). The plasmon is given for light polarised along c, where the crystal conducts best. That polarisation's ε₁ first rises through zero at 3.58 eV, but with an ε₂ of 5.3 that is too damped to count as a plasmon. The lowest zero that is sharp, or has little loss, is the plasmon at 22.34 eV.", "Up to 8 eV, the mean ε₂ of the transitions between bands has local peaks of 19 at 1.4 eV and 9.9 at 4.0 eV. For light polarised along c, the ε₂ of the transitions between bands is already over 1 at 0.3 eV, the lowest energy that is looked at, so no onset is given. A clear window, in which it stays under 1 just above the plasmon, is looked for only where the plasmon lies under 5 eV.", "At 633 nm, by axis, ε is −2.1 + 22i across c and −15 + 9.9i along c. Depending on the polarisation, it reflects 57% across c and 77% along c, a contrast of 21 points by the unrounded values.", "Between 0.5 and 5 eV, a small sphere of it in water absorbs with its most prominent peak at 3.32 eV, where its cross-section for each volume is 52 μm² per μm³ and ε is −2.0 + 5.4i for the polarisation that absorbs most. The sphere's plasmon needs ε₁ near −3.5 and a small ε₂.", "From 4.73 eV to 6.98 eV, ε₁ is negative for one polarisation and positive for another, and that is the widest of several such stretches. But to count as hyperbolic it has to be larger in size than ε₂ in both, and no such range is 0.05 eV wide. Within that stretch it comes nearest at 5.59 eV, where ε is −0.94 + 7.8i across c and 0.80 + 6.7i along c."]}, "run_times": {"this_property": ["r²SCAN single point with independent-particle optics (3 atoms, 11×11×11 k-mesh, 25 empty bands): 1.9 min on 4 vCPUs (AMD EPYC)."]}}